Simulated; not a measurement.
{"material": "amorphous Sn₅₁In₄₉ oxide", "nominal_atomic_percent": {"In": 17.79, "O": 63.7, "Sn": 18.51}, "how_its_cells_were_made": "The learned potential PET-MAD-S 1.6 cooled 6 melts of about 101 atoms (starting temperature 3600 to 3900 K) at 79 to 250 K/ps, with its pressure corrected to DFT's, to 45% of their starting temperature, and then to 300 K in a few ps. VASP, in r²SCAN+rVV10 without spin, then relaxed each glass's atoms and volume at 0 K. Springs kept the hot anions from pairing. So fast a quench leaves more disorder than a real glass has, and the composition may really crystallise or unmix.", "cell": "Number 6 of 6. One cell's values scatter about the glass's.", "atoms_in_the_cell": {"In": 18, "O": 63, "Sn": 18}, "structure": {"method": "A learned potential's quench, last relaxed in r²SCAN+rVV10 by our DFT code.", "cubic_cell_side_angstrom": 10.856, "positions_angstrom": {"In": [[3.28, 7.05, 3.55], [4.83, 1.23, 7.79], [10.47, 2.37, 4.15], [9.18, 10.02, 5.1], [6.96, 9.51, 2.51], [6.54, 4.19, 8.0], [1.59, 8.07, 6.52], [4.31, 1.09, 3.96], [7.8, 5.26, 1.82], [1.58, 9.71, 2.92], [7.07, 3.61, 5.13], [7.16, 6.98, 5.07], [9.2, 1.83, 7.94], [1.29, 5.74, 8.75], [5.01, 4.1, 2.69], [0.43, 4.89, 1.44], [4.36, 6.12, 6.51], [9.09, 7.66, 8.2]], "O": [[10.79, 6.66, 7.29], [2.61, 4.19, 9.25], [8.01, 3.21, 9.3], [1.46, 10.08, 7.33], [6.03, 0.82, 1.39], [5.65, 10.26, 7.09], [6.84, 5.62, 10.56], [10.72, 8.58, 5.41], [7.92, 0.68, 9.19], [1.02, 3.54, 3.0], [3.75, 5.14, 4.26], [5.38, 3.12, 9.64], [5.4, 0.47, 9.71], [0.44, 0.78, 2.2], [9.35, 4.34, 0.78], [0.1, 3.94, 5.53], [6.65, 5.25, 3.51], [3.55, 0.31, 5.75], [5.11, 7.52, 4.79], [6.31, 5.34, 6.12], [7.17, 8.44, 9.18], [8.64, 3.1, 3.63], [8.27, 8.35, 3.9], [5.45, 10.15, 3.99], [2.84, 1.47, 8.12], [3.11, 0.15, 2.27], [8.45, 0.39, 6.59], [2.82, 9.73, 10.34], [8.6, 1.65, 0.84], [7.51, 7.47, 1.45], [4.33, 6.97, 10.38], [3.9, 4.93, 1.2], [2.67, 8.11, 1.94], [7.93, 8.5, 6.58], [2.62, 8.81, 4.58], [9.53, 6.9, 10.2], [4.96, 5.47, 8.38], [8.55, 3.38, 6.6], [1.23, 6.22, 3.96], [3.05, 1.62, 0.06], [1.38, 6.16, 0.1], [5.97, 2.39, 3.87], [10.49, 4.41, 8.72], [8.59, 9.74, 0.94], [0.34, 0.75, 9.99], [8.24, 5.7, 8.03], [1.65, 7.84, 8.95], [3.57, 2.63, 2.82], [8.24, 0.19, 3.41], [9.06, 5.96, 5.12], [2.43, 2.57, 5.31], [9.82, 6.32, 2.26], [3.68, 8.08, 6.96], [6.69, 3.36, 1.37], [5.89, 2.64, 6.76], [2.29, 5.66, 6.59], [0.4, 2.06, 7.76], [0.94, 3.09, 0.38], [9.77, 9.55, 8.56], [0.27, 9.22, 0.26], [0.2, 0.63, 5.05], [10.64, 8.72, 2.72], [5.42, 9.12, 0.97]], "Sn": [[4.28, 10.8, 0.44], [9.6, 8.0, 1.03], [6.8, 1.89, 10.5], [4.37, 4.8, 10.16], [0.83, 9.76, 9.19], [4.51, 9.34, 5.62], [1.69, 1.07, 6.45], [1.66, 2.38, 9.47], [9.78, 4.95, 6.76], [2.56, 7.79, 10.85], [10.25, 7.21, 4.05], [2.03, 2.05, 1.75], [7.47, 1.84, 2.56], [10.01, 0.25, 0.7], [1.93, 4.46, 4.9], [8.85, 4.98, 9.86], [6.24, 7.61, 10.69], [7.46, 10.03, 7.92]]}}, "density": {"method": "The volume that VASP's r²SCAN+rVV10 gave after the learned potential's quench.", "known_error": "It was 4% from the measured density (root mean square) in 45 oxide glasses and dense films.", "g_per_cm3": 6.76}, "thermal_conductivity": {"method": "Calculated by the harmonic theory of Allen and Feldman, in r²SCAN+rVV10 without spin, by our plane-wave PAW DFT code. That relaxed the cell's atoms again at its volume, to 0.003 eV/Å, and found its force constants by perturbation theory, at 500 eV and Γ. They were interpolated to 4×4×4 wavevectors, with the long-ranged forces of the Born charges. A mode's diffusivity sums its couplings to the others by the heat flux, and we gave that sum's delta function a Gaussian's standard deviation of 1 meV, which is four spacings of the lower half of the modes. The modes have Bose–Einstein statistics, and the structure is frozen at every temperature. Anharmonicity, the long free paths of sound waves, any electrons' heat and a film's interfaces are left out.", "known_error": "It usually reads low, and it failed its check on films. For about 55 bulk oxide glasses at room temperature, it gave a median 0.8 of the measured value, and 0.65 to 1.1 for eight in ten. About a quarter of those were measured as diffusivities, which we multiplied by our own heat capacities. For 19 oxide and nitride films the median was 0.8 too, but that range was 0.5 to 1.6, and it predicted the changes between one laboratory's films no better than assuming none. In–Zn and In–Ga–Zn oxides read 0.45 to 0.75, and no oxide of Hf or Zr could be checked. Other temperatures are nearly unchecked, and the cold values can be much lower still, as Si₃N₄'s was at 100 K.", "at_300_k_w_per_m_k": 0.815, "along_x_y_and_z_at_300_k_w_per_m_k": [0.788, 0.834, 0.823], "by_temperature_w_per_m_k": {"100 K": 0.446, "150 K": 0.591, "200 K": 0.693, "250 K": 0.765, "300 K": 0.815, "400 K": 0.876, "500 K": 0.91, "600 K": 0.93}}, "dielectric_response": {"method": "Perturbation theory in r²SCAN+rVV10 by our DFT code, on a shifted 2×2×2 mesh, with the ions' part from the harmonic modes at Γ. One soft mode can dominate that part in a cell.", "known_error": "These weren't themselves checked against measurements. In 356 oxide cells both constants were a median 2% above those of a method in VASP, whose static constant erred by about 25% against measured oxides. That one was 1.6 to 1.8 times too high for five of nine films with much La or Zr, and only 0.4 to 0.6 of the four highest measured constants, those of Nb₂O₅, SrTa₂O₆, LaLuO₃ and a bismuth borate.", "electronic_dielectric_constant": 4.41, "static_dielectric_constant": 16.6, "mean_born_charges_e": {"In": 3.36, "O": -2.13, "Sn": 4.1}}, "notes_on_the_results": {"remarks": ["1 of the 6 melts showed Bragg peaks at first, and ended amorphous only when cooled again, faster."]}, "run_times": ["r²SCAN+rVV10 relaxation, perturbation theory with a field and Allen–Feldman sums in our DFT code (99 atoms): 869 s on 16 vCPUs (AMD EPYC)."]}